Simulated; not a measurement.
{"formula": "Er2Rh3Ge", "space_group": "R-3m", "property": "plasma frequency and Fermi velocity", "method": {"name": "r²SCAN", "program": "Our DFT code and BoltzTraP2 26.3.1", "known_error": "In our tests on 28 metals, its plasma frequencies missed the measured ones by 13% in the median and were mostly too high, most of all in the magnets Fe and FeSn, at 1.7 and 2.6 times the measured."}, "notes": ["BoltzTraP2 interpolated the bands from 580 irreducible k-points. The sums over the Fermi surface are at 300 K, without spin–orbit coupling. The plasma frequency is Drude's, unscreened. All electrons are taken to have one mean free path λ, which isn't calculated. Correlations that make electrons heavier are left out.", "The remaining notes are on the crystal's structure and ground state.", "Er is calculated as trivalent, with its 4f electrons held in the core, so their moment and levels are left out. Its PAW file is pslibrary's, regenerated with an added f projector that was set by agreement with VASP."], "values": {"plasma_frequency_eV": 4.44, "rms_fermi_velocity_1e5_m_per_s": 5.01, "resistivity_times_mean_free_path_1e-16_ohm_m2": 13.4, "lowest_plasma_frequency_eV": 3.47, "highest_plasma_frequency_eV": 5.92, "resistivity_times_mean_free_path_along_best_axis_1e-16_ohm_m2": 7.75, "resistivity_times_mean_free_path_along_worst_axis_1e-16_ohm_m2": 20.9}, "structure": {"cell": {"a": 5.54, "c": 11.691}, "sites": [["Er", "6c", 0, 0, 0.3702], ["Rh", "9d", 0.5, 0, 0.5], ["Ge", "3a", 0, 0, 0]], "relaxed_in": "r²SCAN", "starting_structure": "a calculated one from the Materials Project"}, "ground_state": {"method": "r²SCAN", "program": "our DFT code", "energy_above_hull_meV_per_atom": 0, "magnetic_order_without_4f_moments": "none"}, "notes_on_the_results": {"notes": ["The plasma frequency is 3.47 eV in the ab plane and 5.92 along c, with a root mean square of 4.44. On their own k-mesh, these sums have 0.52 states per eV and atom at the Fermi level.", "The resistivity times λ is 20.9 × 10⁻¹⁶ Ω m² in the ab plane and 7.75 along c, with a harmonic mean of 13.4."]}, "run_times": {"this_property": ["Our DFT code, r²SCAN single point with band energies, 4 runs (6 atoms, 484 k-points): from 11 s (bands at 85 k-points) to 23 s (bands at 320 k-points) on 4 vCPUs (AMD EPYC), summing to 64 s.", "Our DFT code, r²SCAN single point with band energies (6 atoms, 484 k-points, bands at 580 k-points): 12 s on 16 vCPUs (AMD EPYC).", "BoltzTraP2, band interpolation and Boltzmann transport, 3 runs (6 atoms, 5 bands): from 4 s (85 irreducible k-points) to 6 s (580 irreducible k-points) on 4 vCPUs (AMD EPYC), summing to 15 s.", "Together these used 8.5 vCPU-minutes."]}}